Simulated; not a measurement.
{"formula": "LaMnInTe3", "space_group": "Cmcm", "property": "electric field gradients and quadrupole couplings", "method": {"name": "r²SCAN+rVV10", "program": "dft", "known_error": "In our tests on 74 crystals, none a known magnet or with a U, 83 quadrupole couplings lay typically 10% from the measured ones, but small ones can be far off, and in four salts with nearly degenerate d orbitals Fe's Mössbauer splittings were mostly 1.6 to 3 times too large."}, "notes": ["The gradients are for atoms at rest. Vzz is the tensor's principal value of largest size. A coupling is the size of eQVzz/h, for the isotope's tabulated quadrupole moment Q (Stone, IAEA, INDC(NDS)-0833, 2021). A site's number counts its element's sites in the structure's order.", "Spin–orbit coupling is left out, which can move the gradients at and beside In and Te. In our tests it moved some heavy elements' by next to nothing, and Bi's in Bi₂Se₃ by over half.", "The gradients are those of the magnetic state, whose order, uneven filling of the orbitals or slight distortion can give a site a gradient or an asymmetry that the structure's symmetry forbids. Where it makes a site's atoms differ, the largest is given. An NQR line leaves out the hyperfine field of that order, which would split it.", "The remaining notes are on the crystal's structure and ground state.", "Without a U, the gap in r²SCAN+rVV10 of a compound with moments on an open d shell can be several times too narrow.", "r²SCAN+rVV10 can choose the wrong magnetic order, or give one to a crystal that really has none."], "structure": {"cell": {"a": 4.515, "b": 14.882, "c": 12.146}, "sites": [["La", "4a", 0, 0, 0], ["Mn", "4c", 0, 0.4655, 0.25], ["In", "4c", 0, 0.7576, 0.25], ["Te", "4c", 0, 0.0747, 0.25], ["Te", "8f", 0, 0.3577, 0.0709]], "relaxed_in": "r²SCAN+rVV10", "starting_structure": "a calculated one from the Open Quantum Materials Database"}, "values": {"sites": {"La": {"Vzz_1e21_V_per_m2": 4.0, "asymmetry": 0.04, "isotope": "139La", "quadrupole_coupling_size_MHz": 19.9, "highest_NQR_line_MHz": 4.27}, "Mn": {"Vzz_1e21_V_per_m2": -1.85, "asymmetry": 0.01, "isotope": "55Mn", "quadrupole_coupling_size_MHz": 14.8, "highest_NQR_line_MHz": 4.44}, "In": {"Vzz_1e21_V_per_m2": -2.46, "asymmetry": 0.01, "Vzz_axis": "along a", "isotope": "115In", "quadrupole_coupling_size_MHz": 45.9, "highest_NQR_line_MHz": 7.65}, "Te1": {"Vzz_1e21_V_per_m2": -12.1, "asymmetry": 0.69}, "Te2": {"Vzz_1e21_V_per_m2": 8.7, "asymmetry": 0.34}}}, "ground_state": {"method": "r²SCAN+rVV10", "program": "dft", "energy_above_hull_meV_per_atom": 105, "magnetic_order": "antiferromagnetic"}, "notes_on_the_results": {"notes": ["By Löwdin's projections, In's p orbital along the axis of Vzz holds 0.38 electrons, and the two across it 0.35 each on average. These counts move charge from anions to cations, so they compare only between sites with like neighbours, and to about 0.03 electron. In our tests an imbalance of under 0.2 electron followed the gradient poorly."]}, "run_times": {"this_property": ["r²SCAN+rVV10 single point with electric field gradients (24 atoms, 48 k-points, spin-polarised): 87 s on 16 vCPUs (Intel Xeon).", "r²SCAN+rVV10 single point (24 atoms, 48 k-points, spin-polarised): 1.9 min on 16 vCPUs (Intel Xeon).", "Together these used 54 vCPU-minutes."]}}